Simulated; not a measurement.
{"formula": "Ca2Ag4Zn5", "space_group": "Fmmm", "property": "optical response and colour of a metal", "method": {"name": "r²SCAN", "program": "dft", "known_error": "In our tests on 21 metals, its reflectance near 633 nm missed the measured one by 4 percentage points in the median, but by 19 to 28 in copper, TiN and AuAl₂, and in an earlier test by 38 in VN."}, "notes": ["The spectrum is that of independent particles, without local fields or spin–orbit coupling. The free electrons' damping isn't calculated, but taken as 0.1 eV. The transitions between bands are smeared by 0.1 eV, and their lifetimes, which would smooth peaks and dips, are left out.", "A reflectance is a flat surface's at normal incidence, and the colour is that of its mirror reflection in daylight. They and ε are means over polarisations. The film is free-standing and has that mean ε, and the sunlight is AM1.5G. The sphere is far smaller than the wavelength, and a value for a range is a mean over photon energy.", "r²SCAN puts the filled d bands of Ag too high, so any transitions from them begin too low, in a true metal by some tenths of an eV.", "The lowest plasmon is taken as the first energy at which ε₁ rises through zero with an ε₂ under 2, or under 5 if that zero is sharp. The strongest peak of energy loss can lie far higher. Over 8 eV ε₁ often grazes zero, so the plasmon can be many eV wide, and another zero could have counted. Its energy hasn't been tested against measurement."], "values": {"unscreened_plasma_energy_of_free_electrons_eV": 5.28, "least_unscreened_plasma_energy_over_polarisations_eV": 5.02, "polarisation_of_plasmon_and_onset": "none, as they are those of the mean ε", "lowest_plasmon_eV": 9.02, "interband_onset_eV": null, "reflectance_percent": {"450 nm": 64, "550 nm": 68, "633 nm": 69, "650 nm": 69}, "permittivity_at_633_nm": {"ε1": -12, "ε2": 14}, "interband_ε2": {"0.5 eV": 79, "0.75 eV": 52, "1 eV": 29, "1.25 eV": 18, "1.5 eV": 17, "2 eV": 13, "3 eV": 5.5, "5 eV": 4.3}, "plasmonic_quality_−ε1/ε2_at_633_nm": 0.87, "colour_CIELAB": {"L*": 86, "a*": -1, "b*": 3, "C*": 3}, "sunlight_absorbed_by_an_opaque_piece_percent": 27, "daylight_through_a_10_nm_film_percent": 32, "width_of_hyperbolic_range_eV": 0.0, "absorption_of_a_small_sphere_in_water_um2_per_um3": {"400 to 700 nm": 26, "700 to 1350 nm": 4.3}, "mean_interband_ε2_from_800_to_2500_nm": 35}, "structure": {"cell": {"a": 5.395, "b": 9.217, "c": 17.261}, "sites": [["Ca", "8i", 0, 0, 0.3655], ["Ag", "16m", 0, 0.1625, 0.128], ["Zn", "4a", 0, 0, 0], ["Zn", "8e", 0.25, 0.25, 0], ["Zn", "8f", 0.25, 0.25, 0.25]], "relaxed_in": "r²SCAN", "starting_structure": "a calculated one from the Alexandria database"}, "ground_state": {"method": "r²SCAN", "program": "dft", "energy_above_hull_meV_per_atom": 36, "magnetic_order": "none"}, "notes_on_the_results": {"notes": ["The free electrons' plasma energy is 5.28 eV (5.3 along a, 5.0 along b and 5.5 along c). With the transitions between bands, the lowest plasmon lies at 9.02 eV, where the mean ε₁ rises through zero and ε₂, with the free electrons' part, is 1.5.", "The mean ε₂ of the transitions between bands is already over 1 at 0.3 eV, the lowest energy that is looked at, so no onset is given. A clear window, in which it stays under 1 just above the plasmon, is looked for only where the plasmon lies under 5 eV.", "At 633 nm, depending on the polarisation, it reflects 70% along a, 65% along b and 72% along c, a contrast of 6 points by the unrounded values.", "The absorption of a small sphere of it in water has no strong, clear peak between 0.5 and 5 eV, but rises to 108 μm² per μm³ by 5 eV. The sphere's plasmon needs ε₁ near −3.5 and a small ε₂."]}, "run_times": {"this_property": ["r²SCAN single point with independent-particle optics (11 atoms, 288 k-points, 144-point k-mesh for the optics, 153 bands, k·p interpolation between the k-points): 2.1 min on 4 vCPUs (AMD EPYC)."]}}